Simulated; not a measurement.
{"formula": "Ti8In2Sb", "space_group": "C2/m", "property": "Mössbauer parameters", "of": {"nucleus": "121Sb"}, "method": {"name": "r²SCAN", "program": "dft", "known_error": "In our tests its isomer shifts missed 16 measured ones by 0.5 mm/s on average, and its quadrupole couplings missed 83 measured ones of various elements, three of them Sb's, by 10% in the median."}, "notes": ["The parameters are for atoms at rest. Velocities are for the γ ray of 37.13 keV. The coupling is eQVzz, for the ground level's tabulated quadrupole moment Q of −543 mb (Stone, IAEA, INDC(NDS)-0833, 2021).", "The hyperfine field rests on the calculated magnetic order, leaves out its orbital and dipolar parts, and isn't given as a value. At Sb in Pd₂MnSb it was 15% too large (Phys. Rev. C 13, OSTI 7362589).", "The isomer shift is against InSb, from the density at the nucleus by a straight line that is fitted to the measured shifts of 16 sites. In our tests that line put InSb itself at +0.47 mm/s, and not at zero. How well it ranks similar crystals hasn't been tested.", "Spin–orbit coupling is left out, which can move the gradients at and beside In and Sb. In our tests it moved some heavy elements' by next to nothing, and Bi's in Bi₂Se₃ by over half.", "The gradients are those of the magnetic state, whose order, uneven filling of the orbitals or slight distortion can give a site a gradient or an asymmetry that the structure's symmetry forbids.", "The remaining notes are on the crystal's structure and ground state.", "r²SCAN can give a metal moments that are too large, or that the real one lacks, and can choose the wrong order."], "structure": {"cell": {"a": 15.307, "b": 3.966, "c": 6.928, "beta": 107.07}, "sites": [["Ti", "4i", 0.0815, 0, 0.4428], ["Ti", "4i", 0.183, 0, 0.9293], ["Ti", "4i", 0.3687, 0, 0.8143], ["Ti", "4i", 0.449, 0, 0.2747], ["In", "4i", 0.2755, 0, 0.359], ["Sb", "2a", 0, 0, 0]], "relaxed_in": "r²SCAN", "starting_structure": "a calculated one from the Alexandria database"}, "values": {"sites": {"Sb": {"isomer_shift_mm_per_s": 2.78, "quadrupole_coupling_mm_per_s": -1.93, "Vzz_1e21_V_per_m2": 4.4, "asymmetry": 0.73, "Vzz_axis": "at 89° to its shortest bond (to Ti)", "contact_hyperfine_field_T": null}}}, "ground_state": {"method": "r²SCAN", "program": "dft", "energy_above_hull_meV_per_atom": 33, "magnetic_order": "antiferromagnetic"}, "notes_on_the_results": {"notes": ["At Sb the calculation gives a contact hyperfine field of zero.", "By Löwdin's projections, Sb's valence shell holds 1.50 s and 3.88 p electrons, of which the p orbital along the axis of Vzz holds 1.30 electrons, and the two across it 1.29 each on average. These counts move charge from anions to cations, so they compare only between sites with like neighbours, and to about 0.03 electron. In our tests an imbalance of under 0.2 electron followed the gradient poorly. In a few test crystals an s electron was worth about −19 mm/s of shift, and a p electron +1."]}, "run_times": {"this_property": ["r²SCAN single point with electric field gradients, 2 runs (22 atoms, spin-polarised): 1.8 min (240 k-points) and 3.0 min (468 k-points) on 16 vCPUs (AMD EPYC).", "r²SCAN single point (22 atoms, 320 k-points, spin-polarised): 3.2 min on 16 vCPUs (AMD EPYC).", "Together these used 2.1 vCPU-hours."]}}